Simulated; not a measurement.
{"material": "amorphous As₂₂Se₄₉S₂₉", "nominal_atomic_percent": {"As": 22.0, "S": 29.0, "Se": 49.0}, "how_its_cells_were_made": "A learned potential (a NEP) cooled 6 melts of about 100 atoms (starting temperature 1200 K) at 0.7 K/ps, under 0.3 GPa, and another, PET-MAD, annealed them. VASP, in r²SCAN+rVV10 without spin, then relaxed each glass's atoms and volume at 0 K. The melts were cooled under a load, which was chosen to bring six trial glasses near their measured densities. So fast a quench leaves more disorder than a real glass has, and the composition may really crystallise or unmix.", "cell": "Number 5 of 6. One cell's values scatter about the glass's.", "atoms_in_the_cell": {"As": 22, "S": 29, "Se": 49}, "structure": {"method": "A learned potential's quench, last relaxed in r²SCAN+rVV10 by our DFT code.", "cubic_cell_side_angstrom": 14.337, "positions_angstrom": {"As": [[2.25, 8.08, 10.23], [8.3, 13.51, 8.44], [1.39, 2.55, 6.0], [1.69, 6.12, 13.11], [12.45, 13.73, 3.85], [12.09, 5.34, 9.03], [0.54, 2.44, 9.05], [8.59, 9.18, 1.13], [8.51, 6.62, 3.85], [4.38, 10.37, 4.05], [4.34, 13.26, 5.56], [2.97, 0.32, 10.37], [5.12, 6.24, 9.81], [0.43, 6.36, 1.9], [11.97, 5.05, 2.98], [7.91, 3.88, 1.41], [8.83, 12.7, 12.1], [9.16, 1.71, 10.88], [4.03, 11.29, 10.07], [7.07, 9.55, 9.75], [13.03, 4.18, 12.31], [13.77, 6.12, 5.9]], "S": [[1.17, 7.58, 5.71], [1.94, 9.42, 8.44], [2.92, 6.12, 9.25], [9.42, 9.7, 7.36], [14.07, 6.71, 14.08], [6.73, 0.81, 8.39], [2.59, 2.36, 7.92], [4.57, 7.71, 0.07], [6.81, 1.92, 4.95], [12.78, 7.13, 2.88], [12.33, 13.12, 1.56], [1.58, 0.49, 5.1], [0.87, 0.76, 1.64], [5.83, 12.11, 4.25], [13.18, 9.57, 6.94], [4.1, 5.46, 5.23], [3.37, 13.03, 8.82], [10.58, 11.57, 12.98], [10.47, 0.41, 3.5], [13.04, 10.97, 10.56], [5.45, 6.67, 6.2], [10.55, 8.3, 0.33], [6.27, 11.66, 10.15], [12.09, 11.14, 1.47], [5.75, 4.3, 8.84], [8.61, 2.89, 4.98], [4.91, 5.6, 12.08], [9.57, 0.42, 12.69], [4.3, 6.19, 1.38]], "Se": [[5.83, 3.66, 12.46], [7.86, 10.88, 6.37], [12.03, 7.74, 6.54], [4.47, 10.93, 1.7], [6.86, 0.83, 10.58], [4.11, 9.73, 8.23], [2.57, 6.73, 4.22], [8.76, 11.6, 1.45], [12.89, 2.12, 13.55], [6.66, 7.89, 4.83], [2.62, 11.65, 5.11], [14.19, 10.3, 1.64], [13.51, 10.46, 4.96], [6.58, 1.13, 2.88], [2.02, 13.27, 1.68], [8.96, 5.89, 7.81], [2.61, 4.81, 0.63], [7.37, 12.26, 14.04], [10.75, 4.48, 7.2], [8.02, 3.89, 13.28], [3.31, 13.39, 12.42], [11.52, 11.75, 4.79], [0.96, 11.75, 0.18], [10.2, 0.62, 9.0], [12.2, 3.22, 10.23], [3.54, 0.71, 4.06], [10.88, 2.75, 0.35], [7.45, 6.23, 1.75], [7.84, 4.6, 9.47], [12.34, 12.47, 11.96], [0.02, 5.43, 8.16], [13.62, 1.89, 7.02], [1.48, 1.8, 14.02], [8.01, 7.12, 12.39], [14.12, 4.1, 2.39], [10.2, 1.45, 5.49], [6.86, 9.15, 12.1], [13.83, 9.44, 12.06], [1.04, 4.18, 11.78], [14.19, 7.67, 10.56], [5.69, 2.97, 1.74], [9.42, 10.09, 9.56], [3.66, 1.06, 13.62], [10.99, 5.05, 0.73], [9.42, 8.83, 3.36], [3.17, 9.39, 0.49], [8.72, 13.11, 6.11], [10.21, 7.94, 12.49], [0.57, 0.37, 10.36]]}}, "density": {"method": "The volume that VASP's r²SCAN+rVV10 gave after the learned potential's quench.", "known_error": "It was about 4% under the measured density in 32 chalcogenide glasses and films.", "g_per_cm3": 3.63}, "thermal_conductivity": {"method": "Calculated by the harmonic theory of Allen and Feldman, in r²SCAN+rVV10 without spin, by our plane-wave PAW DFT code. That relaxed the cell's atoms again at its volume, to 0.003 eV/Å, and found its force constants by perturbation theory, at 300 eV and Γ. They were interpolated to 4×4×4 wavevectors, with the long-ranged forces of the Born charges. A mode's diffusivity sums its couplings to the others by the heat flux, and we gave that sum's delta function a Gaussian's standard deviation of 0.43 meV, which is four spacings of the lower half of the modes. The modes have Bose–Einstein statistics, and the structure is frozen at every temperature. Anharmonicity, the long free paths of sound waves, any electrons' heat and a film's interfaces are left out.", "known_error": "It usually reads low, and it failed its check on changes. For about 35 chalcogenide glasses and films at room temperature, it gave a median of about 0.75 of the measured value, and 0.6 to 1.15 for eight in ten. Most bulk selenides read about 0.7, as did Ge₂Sb₂Te₅, the best-measured film, while one laboratory's films and two Te-rich glasses mostly read high. It followed the changes among bulk Ge–Ga–Se glasses, but among like tellurides it did worse than assuming none. Other temperatures are unchecked, and many such glasses soften or crystallise below 600 K.", "cautions": ["Some of these results are doubtful; see the notes after them."], "at_300_k_w_per_m_k": 0.137, "along_x_y_and_z_at_300_k_w_per_m_k": [0.145, 0.137, 0.13], "by_temperature_w_per_m_k": {"100 K": 0.126, "150 K": 0.132, "200 K": 0.135, "250 K": 0.136, "300 K": 0.137, "400 K": 0.138, "500 K": 0.138, "600 K": 0.139}, "notes_on_the_results": {"cautions": ["In this cell, some interpolated modes away from Γ are imaginary, and are left out."]}}, "dielectric_response": {"method": "Perturbation theory in r²SCAN+rVV10 by our DFT code, on one shifted k-point, with the ions' part from the harmonic modes at Γ. One soft mode can dominate that part in a cell.", "known_error": "These weren't checked against measurements, and defect levels in a quenched cell's gap can inflate them. In 99 chalcogenide cells the electronic constant was a median 6% above that of a method in VASP, and the static one 9%.", "electronic_dielectric_constant": 6.46, "static_dielectric_constant": 8.24, "mean_born_charges_e": {"As": 1.66, "S": -0.71, "Se": -0.33}}, "run_times": ["r²SCAN+rVV10 relaxation, perturbation theory with a field and Allen–Feldman sums in our DFT code (100 atoms): 971 s on 16 vCPUs (AMD EPYC)."]}